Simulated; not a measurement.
{"formula": "RbAgOsCl6", "space_group": "P1", "property": "Bader charges", "method": {"name": "r²SCAN+rVV10, with Bader's analysis of the density", "program": "our DFT code", "known_error": "In our tests on over 100 crystals, our DFT code's and VASP's mean charges of an element differed by 0.01 e in the median, and by about 0.3 e at most, in perchlorates, where our DFT code's match a calculation with all the electrons."}, "notes": ["Sites are numbered by element in the order of the structure's list, and are given only where an element's atoms differ by 0.05 e or more.", "A Bader charge is not an oxidation state: in a salt it's usually smaller, and in an alloy it also counts how the atoms share the space.", "Our own script averages the atoms' charges, and gives any maximum of the density on a bond between two like atoms of a non-metal or metalloid to those atoms.", "The values leave out spin–orbit coupling.", "The remaining notes are on the crystal's structure and ground state.", "The ground state's band edges weren't searched for again with spin–orbit coupling, so its gap with that may be too wide. The ground state's two gaps alone don't show whether spin–orbit coupling has inverted the bands.", "Without a U, the gap in r²SCAN+rVV10 of a compound with moments on an open d shell can be several times too narrow.", "The magnetic orders were compared without spin–orbit coupling, which is strong on Os, and can change which is lowest.", "r²SCAN+rVV10 can choose the wrong magnetic order, or give one to a crystal that really has none."], "caution": "The crystal's structure or ground state is in some doubt; see the notes after the results.", "values": {"mean_charges_e": {"Rb": 0.88, "Ag": 0.62, "Os": 1.52, "Cl": -0.5}, "charges_of_unlike_sites_e": {"Cl1": -0.51, "Cl2": -0.5, "Cl3": -0.53, "Cl4": -0.53, "Cl5": -0.5, "Cl6": -0.52, "Cl7": -0.5, "Cl8": -0.48, "Cl9": -0.53, "Cl10": -0.47, "Cl11": -0.51, "Cl12": -0.45, "Cl13": -0.5, "Cl14": -0.49, "Cl15": -0.52, "Cl16": -0.49, "Cl17": -0.51, "Cl18": -0.51, "Cl19": -0.52, "Cl20": -0.46, "Cl21": -0.53, "Cl22": -0.52, "Cl23": -0.55, "Cl24": -0.48}, "mean_basin_volumes_Å3": {"Rb": 27.7, "Ag": 21.8, "Os": 13.8, "Cl": 29.0}}, "structure": {"cell": {"a": 6.737, "b": 8.533, "c": 17.745, "alpha": 93.03, "beta": 93.21, "gamma": 107.56}, "sites": [["Rb", "1a", 0, 0, 0], ["Rb", "1a", 0.0836, 0.5466, 0.7781], ["Rb", "1a", 0.2434, 0.9219, 0.4721], ["Rb", "1a", 0.5377, 0.5855, 0.2642], ["Ag", "1a", 0.3619, 0.9718, 0.1983], ["Ag", "1a", 0.5729, 0.355, 0.9684], ["Ag", "1a", 0.9055, 0.9022, 0.6882], ["Ag", "1a", 0.9748, 0.3901, 0.5036], ["Os", "1a", 0.1634, 0.5554, 0.0181], ["Os", "1a", 0.4864, 0.0778, 0.7672], ["Os", "1a", 0.5781, 0.5769, 0.5236], ["Os", "1a", 0.8923, 0.0871, 0.2813], ["Cl", "1a", 0.0015, 0.8547, 0.2936], ["Cl", "1a", 0.0443, 0.1809, 0.404], ["Cl", "1a", 0.1047, 0.729, 0.1175], ["Cl", "1a", 0.1686, 0.9694, 0.8226], ["Cl", "1a", 0.2014, 0.3683, 0.9228], ["Cl", "1a", 0.2097, 0.2078, 0.2249], ["Cl", "1a", 0.2939, 0.0089, 0.6501], ["Cl", "1a", 0.3003, 0.5079, 0.6016], ["Cl", "1a", 0.3361, 0.5752, 0.4237], ["Cl", "1a", 0.4007, 0.7734, 0.9711], ["Cl", "1a", 0.4341, 0.4924, 0.0863], ["Cl", "1a", 0.4606, 0.3384, 0.7702], ["Cl", "1a", 0.5431, 0.8202, 0.7644], ["Cl", "1a", 0.5503, 0.2982, 0.5032], ["Cl", "1a", 0.5748, 0.9629, 0.333], ["Cl", "1a", 0.6547, 0.8591, 0.5473], ["Cl", "1a", 0.6717, 0.1377, 0.8876], ["Cl", "1a", 0.729, 0.9711, 0.1609], ["Cl", "1a", 0.8022, 0.1779, 0.7076], ["Cl", "1a", 0.8089, 0.3237, 0.2669], ["Cl", "1a", 0.8267, 0.5913, 0.6249], ["Cl", "1a", 0.8333, 0.6198, 0.4361], ["Cl", "1a", 0.8939, 0.6132, 0.9419], ["Cl", "1a", 0.913, 0.3427, 0.0672]], "relaxed_in": "r²SCAN+rVV10", "starting_structure": "a calculated one from the Alexandria database"}, "ground_state": {"method": "r²SCAN+rVV10", "program": "our DFT code", "energy_above_hull_meV_per_atom": 60, "magnetic_order": "ferrimagnetic"}, "notes_on_the_results": {"notes": ["The remaining notes are on the crystal's structure and ground state.", "The crystal's relaxation began in space group P312 with 9 atoms in the primitive cell, and didn't keep that symmetry.", "Its opposed Os moments are equal, as in an antiferromagnet, and it counts as ferrimagnetic only because no symmetry relates their sites."]}, "run_times": {"this_property": ["Our DFT code, r²SCAN+rVV10 single point with Bader charges (36 atoms, 48 k-points, spin-polarised): 16 min on 16 vCPUs (Intel Xeon)."]}}